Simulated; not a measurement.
{"material": "amorphous Si₅₈Mg₄₂ oxide", "family": "silicate glasses and oxynitrides", "design": {"base": "Si", "second": "Mg", "second_percent": 42, "third": null, "third_percent": 0, "fourth": null, "fourth_percent": 0, "nitrogen": 0}, "nominal_atomic_percent": {"Mg": 16.28, "O": 61.24, "Si": 22.48}, "method": "One cell of this glass, which learned potentials quenched from the melt and DFT then relaxed. One cell's values scatter about the glass's. Springs kept the hot anions from pairing. So fast a quench leaves more disorder than a real glass has, and the composition may really crystallise or unmix. VASP then calculated the cells in r²SCAN+rVV10 at one k-point, without spin. A cell counts as relaxed if no force is over 0.15 eV/Å. A learned potential proposes how the ions follow a strain or a field, and directions in which it slides are pinned. That can leave one cell's modulus a fifth too high. The moduli are Voigt's averages, an upper bound. Neighbours are counted within 1.32 times the cation's usual distance to its three nearest anions, and their means are over the cations. The mean bond length averages each kind of bond's median. The formation energy is from the elements' crystals and molecules, whose runs had their own cutoff and k-meshes, with no correction. The electrons' responses are plain r²SCAN's. The spectrum is of independent electrons on a finer mesh, with the empty bands raised by HSE06's shift. Tauc's line is fitted where α is 30,000 to 200,000 per cm, and no gap is given where it ends well below the cells' lowest transitions. The index is at 633 nm, from ε∞ in a finite field, with that spectrum's dispersion.", "check_against_measurements": {"summary": "Against measurements on dense films and bulk glasses of oxides and oxynitrides, this method's mean error, and its root-mean-square error in a change, were: density 1% low and 5% (45 cases); Young's modulus 18% low and 21% (29 cases); index 1% high and 3% (34 cases); dielectric constant κ 3% low and 37% (76 cases); Tauc gap 13% low and 23% (31 cases, and 1 with no value). Over amorphous materials of all sorts, they were 1% high and 2% for 50 bond lengths, and 1% high and 13% for 53 coordination numbers. No formation energy or thermal conductivity was compared.", "properties": {"density": {"bar": "met", "least_change_taken_as_resolved": "12%"}, "Young's modulus": {"bar": "missed, with an error in a change of 21% (23% among films), against a bar of 11% and 64% for predicting no change", "least_change_taken_as_resolved": "26%"}, "refractive index": {"bar": "missed, with an error in a change of 4.1% among films, against a bar of 3.5% and 19% for predicting no change", "least_change_taken_as_resolved": "7%"}, "dielectric constant κ": {"bar": "missed, with an error in a change of 37% (45% among films), against a bar of 15% and 90% for predicting no change", "least_change_taken_as_resolved": "57%"}, "Tauc gap": {"bar": "missed, with an error in a change of 23%, against a bar of 9% and 39% for predicting no change", "least_change_taken_as_resolved": "26%"}, "mean bond length": {"bar": "missed, with an error in a change of 2.7% among films, against a bar of 2% and 22% for predicting no change", "least_change_taken_as_resolved": "4%"}, "mean coordination number": {"bar": "missed, with an error in a change of 13% (15% among films), against a bar of 10% and 69% for predicting no change", "least_change_taken_as_resolved": "17%"}}}, "atoms_in_the_cell": {"Mg": 16, "O": 60, "Si": 22}, "density_g_per_cm3": 2.773, "youngs_modulus_gpa": 94.776, "mean_coordination": 4.368, "mean_bond_length_angstrom": 1.817, "formation_energy_ev_per_atom": -2.982, "static_dielectric_constant": 6.595, "refractive_index": 1.587, "tauc_gap_ev": 5.997, "bulk_modulus_gpa": 79.284, "shear_modulus_gpa": 36.431, "electronic_dielectric_constant": 2.485, "hse06_gap_between_levels_at_gamma_ev": 5.277, "failures": [], "structure_from_the_learned_potential": {"cubic_cell_side_angstrom": 10.569, "positions_angstrom": {"Mg": [[9.886, 9.315, 7.899], [7.115, 10.539, 9.054], [2.678, 0.599, 4.88], [4.194, 2.028, 7.032], [1.27, 1.987, 7.275], [3.496, 1.505, 2.196], [9.162, 4.47, 7.587], [8.864, 2.274, 1.958], [7.314, 6.138, 4.526], [4.223, 9.448, 7.744], [10.115, 6.904, 5.606], [6.132, 4.621, 1.825], [7.128, 2.722, 10.131], [8.289, 10.101, 4.018], [9.411, 6.937, 9.182], [6.39, 2.371, 4.125]], "O": [[0.981, 1.329, 9.263], [8.966, 4.968, 9.44], [4.331, 0.164, 6.038], [0.179, 4.506, 0.837], [7.989, 4.023, 1.181], [7.04, 4.34, 7.717], [3.719, 3.046, 8.605], [2.053, 1.973, 3.419], [6.925, 1.835, 8.309], [0.113, 6.994, 3.784], [2.756, 3.927, 0.417], [2.628, 2.539, 5.871], [9.088, 6.472, 0.822], [0.739, 8.457, 1.653], [5.599, 9.775, 1.912], [9.065, 10.424, 5.879], [2.176, 9.813, 10.451], [4.575, 5.354, 7.394], [8.321, 8.134, 7.943], [10.499, 9.705, 3.86], [6.657, 6.613, 6.523], [3.197, 0.459, 8.284], [8.882, 5.129, 5.292], [5.665, 4.319, 3.858], [2.144, 5.615, 6.628], [0.294, 8.605, 6.336], [3.573, 8.069, 2.427], [2.792, 4.356, 3.944], [5.85, 2.636, 6.04], [8.606, 2.867, 6.393], [4.542, 7.182, 0.175], [1.509, 5.531, 9.287], [3.392, 1.558, 0.172], [9.231, 2.278, 10.543], [9.127, 0.24, 8.86], [3.618, 7.822, 7.081], [5.498, 1.828, 2.391], [4.349, 5.624, 2.285], [8.2, 7.905, 5.162], [10.408, 0.052, 0.613], [6.36, 9.292, 6.644], [2.15, 6.338, 1.052], [3.479, 10.466, 3.277], [7.106, 8.024, 0.445], [0.026, 8.46, 9.601], [8.788, 8.451, 2.493], [5.619, 9.121, 9.174], [5.372, 3.609, 0.142], [6.336, 6.465, 9.114], [8.412, 2.923, 3.772], [7.077, 6.367, 2.572], [7.897, 0.635, 2.363], [6.621, 0.439, 4.618], [4.165, 6.241, 4.981], [5.226, 8.817, 4.348], [0.297, 3.424, 4.799], [1.071, 0.488, 5.954], [10.294, 6.142, 7.481], [0.476, 3.726, 7.624], [6.617, 0.903, 0.141]], "Si": [[1.061, 5.223, 7.759], [6.412, 0.626, 1.705], [1.9, 3.126, 4.515], [10.408, 8.298, 2.977], [5.855, 7.771, 9.996], [3.621, 6.827, 1.443], [10.547, 9.957, 5.514], [7.956, 7.335, 1.647], [2.481, 0.645, 9.688], [3.926, 3.127, 10.159], [9.244, 3.582, 4.964], [0.675, 9.248, 0.273], [9.188, 4.857, 0.444], [7.467, 8.079, 6.584], [7.062, 2.787, 7.045], [1.613, 5.042, 0.254], [5.627, 10.038, 5.362], [4.475, 9.271, 2.973], [10.004, 1.027, 9.943], [6.088, 5.673, 7.742], [4.227, 5.089, 3.86], [3.594, 6.365, 6.525]]}}, "structure_relaxed_by_dft": {"cubic_cell_side_angstrom": 10.561, "positions_angstrom": {"Mg": [[9.894, 9.292, 7.92], [7.113, 10.535, 9.043], [2.669, 0.595, 4.882], [4.193, 2.025, 7.03], [1.272, 1.988, 7.276], [3.491, 1.516, 2.203], [9.142, 4.475, 7.568], [8.862, 2.271, 1.959], [7.296, 6.126, 4.521], [4.224, 9.445, 7.74], [10.106, 6.894, 5.606], [6.133, 4.62, 1.82], [7.126, 2.724, 10.115], [8.285, 10.095, 3.998], [9.379, 6.927, 9.188], [6.387, 2.374, 4.117]], "O": [[0.991, 1.336, 9.268], [8.95, 4.947, 9.428], [4.326, 0.165, 6.033], [0.181, 4.49, 0.838], [7.977, 4.014, 1.188], [7.024, 4.332, 7.708], [3.707, 3.049, 8.597], [2.033, 1.968, 3.414], [6.909, 1.829, 8.295], [0.128, 6.975, 3.791], [2.755, 3.915, 0.426], [2.625, 2.534, 5.868], [9.082, 6.457, 0.811], [0.76, 8.451, 1.664], [5.596, 9.763, 1.902], [9.043, 10.434, 5.846], [2.181, 9.8, 10.439], [4.559, 5.351, 7.39], [8.313, 8.133, 7.944], [10.511, 9.693, 3.862], [6.648, 6.608, 6.521], [3.201, 0.467, 8.274], [8.869, 5.127, 5.301], [5.679, 4.33, 3.861], [2.125, 5.625, 6.616], [0.275, 8.602, 6.339], [3.571, 8.06, 2.432], [2.802, 4.344, 3.939], [5.835, 2.64, 6.023], [8.592, 2.864, 6.385], [4.539, 7.181, 0.175], [1.509, 5.519, 9.278], [3.403, 1.557, 0.177], [9.222, 2.282, 10.535], [9.13, 0.242, 8.848], [3.616, 7.825, 7.07], [5.492, 1.83, 2.39], [4.348, 5.617, 2.28], [8.195, 7.892, 5.154], [10.402, 0.048, 0.615], [6.359, 9.292, 6.64], [2.147, 6.332, 1.048], [3.485, 10.465, 3.285], [7.113, 8.026, 0.44], [0.021, 8.435, 9.61], [8.797, 8.446, 2.488], [5.613, 9.119, 9.165], [5.377, 3.614, 0.136], [6.334, 6.459, 9.111], [8.403, 2.92, 3.766], [7.075, 6.363, 2.566], [7.896, 0.629, 2.352], [6.618, 0.445, 4.606], [4.153, 6.243, 4.975], [5.234, 8.808, 4.343], [0.297, 3.431, 4.798], [1.064, 0.494, 5.966], [10.271, 6.146, 7.485], [0.465, 3.722, 7.61], [6.612, 0.909, 0.132]], "Si": [[1.047, 5.223, 7.752], [6.406, 0.627, 1.697], [1.895, 3.125, 4.512], [10.416, 8.283, 2.983], [5.854, 7.77, 9.991], [3.617, 6.822, 1.441], [10.53, 9.958, 5.514], [7.96, 7.33, 1.642], [2.489, 0.645, 9.685], [3.928, 3.127, 10.152], [9.236, 3.579, 4.96], [0.681, 9.233, 0.28], [9.18, 4.835, 0.442], [7.461, 8.074, 6.58], [7.048, 2.781, 7.03], [1.613, 5.032, 0.254], [5.627, 10.035, 5.357], [4.475, 9.264, 2.971], [10.002, 1.03, 9.937], [6.076, 5.668, 7.738], [4.23, 5.089, 3.856], [3.581, 6.365, 6.518]]}}, "run_times": ["melt and quench on the learned potential PET-MAD-S 1.6 (with VASP's single points, to correct its pressure), 3 runs (98 atoms): 10,063 to 10,141 s each on 4 vCPUs (AMD EPYC).", "r²SCAN+rVV10 relaxation in VASP, 6 runs (98 to 101 atoms): 191 to 503 s each on 16 vCPUs (AMD EPYC, Intel Xeon).", "r²SCAN response to a field in VASP, 4 runs (98 atoms): 659 to 1,236 s each on 16 vCPUs (AMD EPYC, Intel Xeon).", "r²SCAN+rVV10 force constants in VASP, 4 runs (98 atoms): 422 to 551 s each on 16 vCPUs (AMD EPYC, Intel Xeon).", "r²SCAN+rVV10 elastic constants in VASP, 6 runs (98 to 101 atoms): 529 to 986 s each on 16 vCPUs (AMD EPYC, Intel Xeon).", "HSE06 levels in VASP, 4 runs (98 atoms): 94 to 182 s each on 16 vCPUs (AMD EPYC).", "r²SCAN optical spectrum in VASP, 4 runs (98 atoms): 309 to 784 s each on 16 vCPUs (AMD EPYC, Intel Xeon).", "melt and quench on the learned potential PET-MAD-S 1.6, 3 runs (98 to 101 atoms): 4,526 to 6,901 s each on 4 vCPUs (AMD EPYC)."]}